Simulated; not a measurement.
{"series": "The dislocations of W, each in its lowest form found", "what_changes": "the dislocation", "about": "These values are gathered from the members' own records, and the series may have further members that aren't given here. A pair of members is compared in the methods that have both. The methods disagree on it if two put it in opposite orders, each by more than any stated margin, and it's otherwise too close to tell if one is within that margin. Signs are counted likewise. A percentage is null where the mean size is within the margin. Agreement between methods doesn't show that they're right.", "quantities": [{"quantity": "the excess energy in that array, in eV for each Å of line", "methods_and_checks": ["Plane-wave PAW DFT, on periodic arrays of dislocations 1 to 4 nm apart. PBEsol relaxed the structures, or RPBE those of Fe, Co and Ni, and the other methods are single points. Three cores were compared with electron micrographs, within a check that failed on semiconductors. r²SCAN makes Al's Lomer core compact, as seen. In PBEsol, Ti's prismatic edge is 7% too narrow, and the partials of Al's 60° dislocation are 24% too far apart (18–36% by other fits, with 30% allowed). Energies, bond lengths and all other cores, including every bcc one, are unchecked."], "members": [{"member": "1/2⟨111⟩ screw dislocation", "PBEsol": 1.544, "r²SCAN": 1.625, "RPBE": 1.462}, {"member": "1/2⟨111⟩ 71° mixed dislocation", "PBEsol": 2.134, "r²SCAN": 2.205, "RPBE": 2.017}, {"member": "1/2⟨111⟩ edge dislocation", "PBEsol": 2.161, "r²SCAN": 2.235, "RPBE": 2.045}, {"member": "⟨100⟩ edge dislocation", "PBEsol": 3.027, "r²SCAN": 3.144, "RPBE": 2.842}], "agreement": {"margin": 0.005, "all methods": {"on_each_member's_sign": {"agree": 4, "disagree": 0}, "on_each_pair's_order": {"agree": 6, "disagree": 0}}, "r²SCAN against PBEsol": {"on_each_member's_sign": {"agree": 4, "disagree": 0}, "on_each_pair's_order": {"agree": 6, "disagree": 0}, "mean_difference": 0.0857, "mean_absolute_difference_as_percent_of_the_mean_size": 3.9, "mean_absolute_difference_in_changes_between_members_as_percent_of_their_mean_size": 3.2}, "RPBE against PBEsol": {"on_each_member's_sign": {"agree": 4, "disagree": 0}, "on_each_pair's_order": {"agree": 6, "disagree": 0}, "mean_difference": -0.125, "mean_absolute_difference_as_percent_of_the_mean_size": 5.6, "mean_absolute_difference_in_changes_between_members_as_percent_of_their_mean_size": 6.9}}}]}